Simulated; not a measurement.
{"formula": "Co2ZrSn", "space_group": "Fm-3m", "property": "relaxed structure and formation energy", "method": {"name": "r²SCAN", "program": "dft", "known_error": "On magnetic metals in our tests, it missed measured formation enthalpies by 0.08 eV per atom and volumes by 2% on average."}, "notes": ["A learned potential took the relaxation's first steps, and DFT finished it. No distortion of lower symmetry was looked for, except any that an order of spins or orbitals brings, so the crystal may be unstable against one.", "The values with spin–orbit coupling rest on a further run, with no atom moved and the spins started along c. All the others leave it out.", "The hull is built from a list of measured and predicted phases of these elements, in the same method. Most of those were relaxed by a learned potential and then loosely by DFT, which in a few left the potential's cell as it was.", "In our tests the cohesive energies of 22 transition metals missed by 0.4 eV per atom on average, and a compound carries its elements' errors in proportion.", "The states at the Fermi level are averaged over about 0.1 eV.", "Our list of phases has no other structure of this formula, so none was compared.", "r²SCAN puts the magnetic metals Cr, Fe and Co too low in energy beside many of their compounds, so one that has been made can seem unstable, most of all where that element is among its competing phases. In our tests, the formation energies of CoSb, Co₂P, Zr₂Co, HfCo₂, FeGe, FeSi and Cr₃Si lay about 0.1 to 0.2 eV per atom above measured ones, but those of Pt's alloys with Cr or Fe (CrPt₃, FePt, FePt₃ and Fe₃Pt) lay about as far below. r²SCAN puts grey tin, the reference for Sn, about 0.1 eV per atom too far below white tin, the metal (against the real difference in Mehl et al., arXiv:2010.07168). So a metal's formation energy can be about 0.1 eV too high for each Sn atom, as our fit to measured intermetallics also finds, with a wide scatter. That changes its energy above the hull only where elemental Sn is a competing phase.", "r²SCAN can give a metal moments that are too large, or that the real one lacks, and can choose the wrong order."], "structure": {"cell": {"a": 6.261}, "sites": [["Co", "8c", 0.25, 0.25, 0.25], ["Zr", "4a", 0, 0, 0], ["Sn", "4b", 0.5, 0.5, 0.5]], "relaxed_in": "r²SCAN", "before_relaxation": {"source": "a measured one from the Crystallography Open Database", "space_group": "Fm-3m", "cell": {"a": 6.233}, "sites": [["Co", "8c", 0.25, 0.25, 0.25], ["Zr", "4a", 0, 0, 0], ["Sn", "4b", 0.5, 0.5, 0.5]]}}, "values": {"formation_energy_eV_per_atom": -0.396, "energy_above_hull_meV_per_atom": 0, "cohesive_energy_eV_per_atom": 5.0, "band_gap_eV": 0.0, "states_at_fermi_level_per_eV_per_atom": 0.19, "unenhanced_sommerfeld_coefficient_mJ_per_K2_per_mol_of_atoms": 0.44, "density_g_per_cm3": 8.87, "volume_Å3_per_atom": 15.34, "magnetic_order": "ferromagnetic", "kind_of_order_is_decided_in_this_method": true, "net_moment_μB_per_formula_unit": 2.0, "formation_energy_with_spin_orbit_eV_per_atom": -0.395, "band_gap_with_spin_orbit_eV": 0.0, "states_at_fermi_level_with_spin_orbit_per_eV_per_atom": 0.19, "dimensions_of_bonding": 3, "is_polar": false, "nearest_neighbours_Å": {"Co–Sn": 2.71, "Co–Zr": 2.71}, "neighbours": {"Co": "4 Sn at 2.71 Å, 4 Zr at 2.71 Å and 6 Co at 3.13 Å", "Zr": "8 Co at 2.71 Å and 6 Sn at 3.13 Å", "Sn": "8 Co at 2.71 Å and 6 Zr at 3.13 Å"}, "lowest_mixture_of_other_formulas": [{"formula": "Zr2Co3Sn2", "space_group": "R3m", "share_of_atoms": 0.875, "formation_energy_eV_per_atom": -0.408, "structure_is_by_analogy": true}, {"formula": "Co", "share_of_atoms": 0.125}], "energy_above_that_mixture_meV_per_atom": -39}, "measured": ["Measured at an unlisted temperature: a = 6.233 Å (Jeitschko, Metallurgical Transactions 1, 3159, 1970; COD 1524615). The relaxed volume is 1.4% larger.", "The measured magnetic order is ferromagnetic, at 2 K, by SQUID magnetometry, on a polycrystal (Difalco et al., Journal of Alloys and Compounds, 2022).", "The measured Curie temperature is 448 K (quoted by Difalco et al., Journal of Alloys and Compounds, 2022).", "A real order can be non-collinear, or repeat over a longer distance than any of the few arrangements that are calculated.", "Measured: density 8.99 g/cm³ (AlCu2Mn type, X-ray density).", "Measured: saturation moment per atom 0.45 μB (polycrystal, SQUID magnetometry).", "Measured: volume 15.13 Å³/atom (diffraction)."], "notes_on_the_results": {"notes": ["The formation energy is relative to ferromagnetic fcc Co (lower in r²SCAN than its usual form), ω-Zr (lower in r²SCAN than its usual form) and grey Sn.", "The relaxed crystal is itself among the listed phases, one from the Materials Project, and the Materials Project or the COD lists a sample in its space group.", "Its electrons could fill whole bands, but these overlap the next by at least 1.12 eV."]}, "run_times": {"relaxation_and_ground_state": ["r²SCAN single point, 10 runs: from 3 s (4 atoms, 5×5×5 k-mesh, spin-polarised) to 53 s (8 atoms, 512 k-points, spin-polarised, light settings) on 4 vCPUs, summing to 3.1 min.", "r²SCAN single point, 3 runs (spin-polarised): from 13 s (16 atoms, 256 k-points, light settings) to 42 s (16 atoms, 384 k-points) on 16 vCPUs (AMD EPYC), summing to 78 s.", "r²SCAN relaxation (4 atoms, 9×9×9 k-mesh, spin-polarised, 4 steps): 30 s on 4 vCPUs (Intel Xeon).", "r²SCAN relaxation, 4 runs (spin-polarised): from 20 s (8 atoms, 294 k-points, 5 steps) to 51 s (16 atoms, 144 k-points, 5 steps) on 16 vCPUs (AMD EPYC), summing to 2.6 min.", "r²SCAN single point with band energies, 2 runs (4 atoms, 15×15×15 k-mesh, spin-polarised): 14 s (bands at 11 k-points) and 54 s (bands at 132 k-points) on 4 vCPUs (AMD EPYC).", "r²SCAN single point with density of states (4 atoms, 13×13×13 k-mesh, spin-polarised): 12 s on 4 vCPUs (AMD EPYC).", "r²SCAN+SOC single point with density of states (4 atoms, 13×13×13 k-mesh): 29 s on 16 vCPUs (AMD EPYC).", "Together these used 90 vCPU-minutes."]}}